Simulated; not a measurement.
{"step": "MoO(EtCp)* → MoO* + (EtCp)*", "abbreviations": {"EtCp": "ethylcyclopentadienyl, C7H9"}, "face": "Mo(110)", "about": "Part of a network of reactions for the thermal atomic layer deposition of Mo on itself. The slab was cut from the crystal at rev-vdW-DF2's lattice (a = 3.149 Å), and is 6.7 Å thick, with its lowest 50% of atoms held. In rev-vdW-DF2's tests of this slab with Cl, CO and an adatom, a finer k-mesh than the energies' moved an energy of adsorption by up to 0.03 eV (1.5%), a wider cell (where the site was the same) by 0.02 eV (0.8%), and more held layers by 0.02 eV (0.9%), where the percentages are of those energies' mean size. ", "method": "Plane-wave PAW DFT in our DFT code. rev-vdW-DF2 made the structures and vibrations, from starts that learned potentials proposed, and r²SCAN+rVV10, optB88-vdW and RPBE are single points on those structures. optB88-vdW is close kin to rev-vdW-DF2, so their agreement shows little, and RPBE has no dispersion, so it binds large fragments too weakly. A star marks what is adsorbed. Each fragment is alone in its cell on a clean face, where a film that grows is crowded and rough. Energies are electronic, with no zero-point energy unless they say so. The slab is Mo64, with its lowest 32 atoms held, in a cell of 1.12 nm² by 25 Å, with a dipole correction. Its k-mesh is 2×2 shifted for structures and 3×3 for energies, which are extrapolated from a Gaussian smearing of 0.2 eV. Each energy had a search for lower electronic states. rev-vdW-DF2's also tested for a magnet, and the other methods have spin only where it found one. Wavenumbers are with the slab held still, so by the reduced mass the stretch of a bond to one of its atoms is too low, by up to about half where that atom is much the lighter. Reactants and products are each at their lowest found, and apart, from runs that aren't among those timed here. Atoms count as bonded within 1.22 times the sum of their covalent radii plus 0.1 Å, and hollows of different stacking aren't told apart.", "search": "The learned potential PET-MAD began 32 scans, and refined the lowest, which it also tried at 24 other places. Another learned potential climbed from 32 copies of the lowest tops. DFT tried 2 of the lowest paths, and a lower one may exist. Moves between sites and conformers are taken to be faster than the step. One calculator jumped between all these structures, which is the likely cause of any warning on its trajectory's energy.", "known_errors": ["Against 15 barriers of small molecules on Ru, Rh, Ir and NiAl, derived from measurements (three are those of functionals that match molecular beams, one of them RPBE), the mean absolute error was 0.41 eV (46% of the mean size) in rev-vdW-DF2, 0.50 (55%) in r²SCAN+rVV10, 0.35 (39%) in optB88-vdW and 0.16 (18%) in RPBE. On average rev-vdW-DF2 put the 7 from the gas 0.56 eV (77%) too low, the 5 splittings on the surface 0.29 eV (31%) too low and the 3 recombinations 0.28 eV (22%) too high. In rev-vdW-DF2, 29 differences between them of over 0.2 eV (0.87 on average) were 58% off, and 86% had the right sign. So rev-vdW-DF2 missed our pass mark (0.2 eV and 25%, with differences under 50% off and 85% right in sign). RPBE met it. Trends between faces are barely tested. No measured case had a halogen, a precursor or a large ligand, or was on Mo or a silicide.", "In all 26 whole reactions that were checked against tabulated enthalpies (of metal halides, carbonyls and RuO₄), all four methods put the way from the gaseous precursor to the film too far uphill, by a mean 1.6 to 1.9 eV a molecule (47% to 57% of the mean size). Their spread doesn't show this error, and how it's shared among the steps is unknown.", "A random 162 steps were searched again on PET-MAD alone, about three times as hard and from another seed. In rev-vdW-DF2 its top was over 0.1 eV lower (about 14% of a typical barrier) in 24, and that much higher in 11. Only 10 of the lower ones were converged saddles that lead to the products, and those were at most 0.5 eV lower.", "As a test of the program alone, VASP made r²SCAN+rVV10 single points on the same structures for 1099 steps of smaller fragments without spin. Its barriers differed from our DFT code's by a mean 0.004 eV (0.6% of their mean size), and by at most 0.03."], "outcome": "The top is a saddle that was converged on DFT's forces, with a negative curvature along its mode. DFT relaxations from its two sides gave the structures before and after it. Those could stop at 0.05 eV/Å, so either may be a shelf and no true minimum.", "top_above_the_reactants_eV": {"rev-vdW-DF2": 0.84, "r²SCAN+rVV10": 0.91, "optB88-vdW": 0.88, "RPBE": 1.07, "range": "0.23 eV, 25% of their mean size (0.07 eV without RPBE)"}, "reaction_energy_eV": {"rev-vdW-DF2": 0.44, "r²SCAN+rVV10": 0.46, "optB88-vdW": 0.47, "RPBE": 0.44, "range": "0.03 eV, 7% of their mean size (0.03 eV without RPBE)", "signs": "agree"}, "rates": {"about": "By transition-state theory, at kT/h over the highest in free energy of the top and the two sides, with no tunnelling, diffusion or count of equivalent paths. Where two fragments meet, a constant is per site, and is to be multiplied by both coverages. The adsorbate's atoms vibrate harmonically on a rigid slab, with imaginary modes and those under 50 cm⁻¹ raised to that, which understates the entropy of what is loosely bound.", "°C": [200, 300, 400], "forward": {"rev-vdW-DF2_zero_point_change_to_the_top_eV": -0.05, "rev-vdW-DF2_prefactor_over_the_top_at_300_°C_per_s": "1.7e+12", "log10_rate_constant_per_s": {"rev-vdW-DF2": [3.8, 5.3, 6.3], "r²SCAN+rVV10": [3.0, 4.6, 5.8], "optB88-vdW": [3.4, 4.9, 6.0], "RPBE": [1.4, 3.3, 4.6], "range": [2.4, 2.0, 1.7], "range_without_RPBE": [0.8, 0.7, 0.5]}}, "backward": {"rev-vdW-DF2_zero_point_change_to_the_top_eV": -0.06, "rev-vdW-DF2_prefactor_over_the_top_at_300_°C_per_s": "8.8e+11", "log10_rate_constant_per_s": {"rev-vdW-DF2": [8.3, 8.9, 9.4], "r²SCAN+rVV10": [7.8, 8.5, 9.0], "optB88-vdW": [8.2, 8.9, 9.3], "RPBE": [5.9, 7.0, 7.7], "range": [2.4, 1.9, 1.7], "range_without_RPBE": [0.5, 0.4, 0.4]}}}, "in_rev-vdW-DF2": {"apart": {"MoO(EtCp)*": "Mo to 4 Mo; C to 1 Mo (×2); C to 3 Mo; H to 1 Mo; O to 3 Mo", "MoO*": "Mo to 4 Mo; O to 3 Mo", "(EtCp)*": "C to 1 Mo; C to 2 Mo (×4)"}, "along_the_path": {"before": {"eV_against_the_top_on_the_structures_mesh": -0.23, "parting_Mo1–C14_Å": 2.44, "bonded": "Mo to 4 Mo; C to 1 Mo (×2); C to 2 Mo (×3); O to 3 Mo"}, "top": {"eV_against_the_top_on_the_structures_mesh": 0.0, "parting_Mo1–C14_Å": 2.86, "bonded": "Mo to 4 Mo; C to 1 Mo (×2); C to 2 Mo (×2); C to 3 Mo; O to 2 Mo"}, "after": {"eV_against_the_top_on_the_structures_mesh": -0.25, "parting_Mo1–C14_Å": 4.21, "bonded": "Mo to 4 Mo; C to 1 Mo (×2); C to 2 Mo (×2); C to 3 Mo; O to 3 Mo"}}, "at_the_top": {"bonds_to_the_slab_Å": {"Mo1–Mo(s)": [2.31, 2.48, 3.02, 3.22], "C9–Mo(s)": [2.18], "C10–Mo(s)": [2.39, 2.55], "C12–Mo(s)": [2.46, 2.47], "C14–Mo(s)": [2.13], "C16–Mo(s)": [2.41, 2.53, 2.68], "O18–Mo(s)": [2.06, 2.15]}, "own_bonds_Å": {"C2–C6": 1.52, "C6–C9": 1.51, "C9–C10": 1.48, "C10–C12": 1.48, "C12–C14": 1.49, "C9–C16": 1.49, "C14–C16": 1.49, "Mo1–O18": 2.0}, "bader_charge_e": -1.82, "bader_charges_e": {"Mo1": 0.45, "C2": 0.01, "C6": 0.07, "C9": -0.19, "C10": -0.26, "C12": -0.25, "C14": -0.28, "C16": -0.3, "O18": -1.1}, "work_function_eV": {"clean": 4.84, "with_it": 3.92}, "d_band_centre_of_the_bonded_atoms_when_clean_eV": -0.21, "largest_move_of_a_slab_atom_Å": 0.21, "wavenumbers_cm-1": "33 76 86 111 125 164 174 204 219 244 248 288 321 349 386 425 450 528 569 662 704 738 757 771 796 858 881 901 916 946 973 1012 1024 1083 1129 1154 1192 1238 1239 1297 1305 1320 1400 1416 1436 2713 2719 2822 2865 2937 2964 3009 3047 3067", "structure_Å": "Mo1 0.00 0.00 1.83; C2 -4.16 -5.16 3.17; H3 -4.41 -4.10 3.02; H4 -4.55 -5.75 2.30; H5 -4.73 -5.53 4.04; C6 -2.67 -5.40 3.34; H7 -2.35 -4.99 4.32; H8 -2.47 -6.49 3.38; C9 -1.79 -4.81 2.26; C10 -0.37 -5.22 2.17; H11 -0.04 -6.12 2.69; C12 0.49 -4.00 2.16; H13 1.47 -4.00 2.62; C14 -0.39 -2.80 2.24; H15 -0.21 -2.06 3.05; C16 -1.75 -3.36 1.97; H17 -2.63 -2.73 2.24; O18 -0.47 1.94 1.68; Mo(s) 1.72 -0.20 0.06; Mo(s) 0.83 2.36 0.13; Mo(s) -0.12 -2.73 0.13; Mo(s) -1.19 -0.26 -0.13; Mo(s) -1.90 -5.31 0.14; Mo(s) 0.84 -5.33 0.11; Mo(s) -2.93 -2.71 -0.03; Mo(s) -1.92 2.38 0.15"}}, "doubts": ["Some of these results are doubtful; see the notes after them."], "notes_on_the_results": {"doubts": ["On a rigid slab the saddle has no imaginary mode, so its lowest one is left out of the rates."]}, "run_times": ["a search for a fragment's poses with the learned potential PET-MAD (82 atoms): 556 s on 16 vCPUs (AMD EPYC).", "a search for a step's saddles with the learned potential PET-MAD (82 atoms): 2,169 s on 16 vCPUs (AMD EPYC).", "rev-vdW-DF2 search for a saddle and its ends in our DFT code, with the learned potential PET-MAD choosing the steps (82 atoms): 722 s on 16 vCPUs (AMD EPYC).", "rev-vdW-DF2 relaxation of a slab in our DFT code (64 atoms): 29 s on 16 vCPUs (AMD EPYC).", "rev-vdW-DF2 single point on a slab in our DFT code, with a search for lower electronic states, 3 runs (64 to 82 atoms): 20 to 650 s each on 16 vCPUs (AMD EPYC, Intel Xeon).", "r²SCAN+rVV10 single point on a slab in our DFT code, with a search for lower electronic states, 2 runs (64 to 82 atoms): 166 to 713 s each on 16 vCPUs (AMD EPYC, Intel Xeon).", "optB88-vdW single point on a slab in our DFT code, with a search for lower electronic states, 2 runs (64 to 82 atoms): 41 to 127 s each on 16 vCPUs (AMD EPYC, Intel Xeon).", "RPBE single point on a slab in our DFT code, with a search for lower electronic states, 2 runs (64 to 82 atoms): 45 to 53 s each on 16 vCPUs (AMD EPYC).", "searches for saddles and their ends with a learned potential, and not DFT (82 atoms): 24 s on one shared H100.", "rev-vdW-DF2 force constants of an adsorbate by finite differences in our DFT code, 3 runs (82 atoms): 695 to 1,780 s each on 16 vCPUs (AMD EPYC, Intel Xeon)."]}